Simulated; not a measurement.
{"formula": "Fe3Pd12Zn", "space_group": "P4/mmm", "property": "magnetic ground state among collinear orders", "method": {"name": "r²SCAN", "program": "dft", "known_error": "On metals of V to Ni other than oxides and halides in our tests, it told rightly whether a magnet has a net moment or is an antiferromagnet in 82 of 96, made strong magnets' net moments 14% too large on average, and gave moments to 13 of 22 that have no magnetic order. Its competing phases and elements may have used any of our builds. Put on one zero, their energies agreed within 0.13 meV per atom in nine of ten, but about one magnetic run in fifty ended in another state."}, "notes": ["The moments are spins alone, and a site's is that within a sphere whose radius is about 0.4 of its atom's shortest bond.", "A label such as Fe1 counts that element's sites, in the structure's order.", "Moments that are too large can reverse the polarisation's sign, as they do in iron.", "r²SCAN puts the magnetic metals Cr, Fe and Co too low in energy beside many of their compounds, so one that has been made can seem unstable, most of all where that element is among its competing phases.", "In our tests r²SCAN made most magnetic metals' net moments too large, a few by over half. A weak moment can be several times too large, and even a large one may not be real."], "caution": "Some of these results are doubtful; see the notes after them.", "values": {"magnetic_order": "ferromagnetic", "kind_of_order_is_decided_in_this_method": true, "net_moment_μB_per_formula_unit": 13.74, "magnetisation_T": 0.69, "site_moments_μB": {"Fe1": 3.55, "Fe2": 3.54, "Pd1": 0.37, "Pd2": 0.16, "Pd3": 0.34, "Pd4": 0.36, "Pd5": 0.28, "Zn": -0.03}, "spin_polarisation_at_fermi_level_percent": -50, "list_of_orders": [{"order": "parallel spins", "energy_meV_per_magnetic_atom": 0}, {"order": "spins opposed in none of the Fe1–Fe1 pairs at 3.86 Å, none of the Fe1–Fe2 pairs at 3.90 Å and all of the Fe2–Fe2 pairs at 7.64 Å", "energy_meV_per_magnetic_atom": 17.0}, {"order": "spins opposed in none of the Fe1–Fe1 pairs at 3.86 Å, all of the Fe1–Fe2 pairs at 3.90 Å and none of the Fe2–Fe2 pairs at 7.64 Å", "energy_meV_per_magnetic_atom": 84}, {"order": "spins opposed in all of the Fe1–Fe1 pairs at 3.86 Å, none of the Fe1–Fe2 pairs at 3.90 Å and none of the Fe2–Fe2 pairs at 7.64 Å", "energy_meV_per_magnetic_atom": 139}]}, "structure": {"cell": {"a": 3.864, "c": 15.445}, "sites": [["Fe", "1a", 0, 0, 0], ["Fe", "2g", 0, 0, 0.2526], ["Pd", "1c", 0.5, 0.5, 0], ["Pd", "1d", 0.5, 0.5, 0.5], ["Pd", "2h", 0.5, 0.5, 0.2484], ["Pd", "4i", 0, 0.5, 0.1243], ["Pd", "4i", 0, 0.5, 0.3728], ["Zn", "1b", 0, 0, 0.5]], "relaxed_in": "r²SCAN", "starting_structure": "a calculated one from the Alexandria database"}, "ground_state": {"method": "r²SCAN", "program": "dft", "energy_above_hull_meV_per_atom": 17}, "notes_on_the_results": {"notes": ["By their coarse meshes of k-points, the list's energies can be several meV off.", "The polarisation is averaged over about 0.1 eV, and is negative since it favours the minority spin.", "This is the lowest state found from 16 collinear starts. The list's distances and energies, per Fe, are from rougher runs with fewer k-points, on the structure relaxed from parallel spins. With the full k-points, and relaxed only where that promised a gain, the best other state lies 13.5 meV per Fe higher. The list leaves out further states, from +87 up."]}}